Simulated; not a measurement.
{"fragment": "CH3O", "formula": "CH3O", "covered_by": "Cl*, 6 in the cell, or 5.3 a nm²", "face": "Mo(110)", "about": "Part of a network of reactions for the thermal atomic layer deposition of Mo on itself. The slab was cut from the crystal at rev-vdW-DF2's lattice (a = 3.149 Å), and is 6.7 Å thick, with its lowest 50% of atoms held. In rev-vdW-DF2's tests of this slab with Cl, CO and an adatom, a finer k-mesh than the energies' moved an energy of adsorption by up to 0.03 eV (1.5%), a wider cell (where the site was the same) by 0.02 eV (0.8%), and more held layers by 0.02 eV (0.9%), where the percentages are of those energies' mean size. ", "method": "Plane-wave PAW DFT in our DFT code. rev-vdW-DF2 made the structures and vibrations, from starts that learned potentials proposed, and r²SCAN+rVV10, optB88-vdW and RPBE are single points on those structures. optB88-vdW is close kin to rev-vdW-DF2, so their agreement shows little. RPBE has no dispersion, so it binds large fragments too weakly, to the slab and to each other. A star marks what is adsorbed. Energies are electronic, with no zero-point energy unless they say so. PET-MAD ran with D3 dispersion. The slab is Mo64, with its lowest 32 atoms held, in a cell of 1.12 nm² by 22.5 Å, with a dipole correction. Its k-mesh is 2×2 shifted for structures and 3×3 for energies, which are extrapolated from a Gaussian smearing of 0.2 eV. Each energy had a search for lower electronic states. rev-vdW-DF2's also tested for a magnet, and the other methods have spin only where it found one. In a bond or a structure the slab's atoms are marked (s) and the layer's (l), and z is from the slab's highest atom under the layer alone. Atoms count as bonded within 1.22 times the sum of their covalent radii plus 0.1 Å, and hollows of different stacking aren't told apart. Wavenumbers are with the slab held still, so by the reduced mass the stretch of a bond to one of its atoms is too low, by up to about half where that atom is much the lighter. The layer is held still too, so the stretch of a heavy atom's bond to one of its light atoms can be several times too low. The layer's copies are spectators, and whatever the equation names is added to them. Every structure has that same count, which stay whole on the slab but are arranged anew, and its energy is taken against the layer alone, as its own search arranged it, which needn't be the lowest way. What is added can squeeze the spectators into the rest of a small cell, which can cost more than on a wide face at this coverage. Only a metal atom that is added, bare or in a complex, may bond to spectators, and not if one of its ligands is their like. Any other bond to one counts as another species, and so as another step. Whether such a layer would form, or last at a process's temperature, isn't tested here.", "the_layer_alone_in_rev-vdW-DF2": {"copies_by_their_bonds": {"Cl to 3 Mo": 6}}, "known_errors": ["Against 9 binding energies of H, O and small molecules on Ru, Rh and Ir, derived from measurements, the mean absolute error was 0.33 eV (29% of the mean size) in rev-vdW-DF2, 0.49 (43%) in r²SCAN+rVV10, 0.33 (29%) in optB88-vdW and 0.29 (25%) in RPBE. In rev-vdW-DF2, all of them were too strong. RPBE's error is mostly that of NH₃ and two alkanes, which it binds too weakly or not at all. In rev-vdW-DF2, 7 differences between them of over 0.2 eV (0.61 on average) were 25% off, and 100% had the right sign. So rev-vdW-DF2 missed our pass mark (0.2 eV and 25%, with differences under 50% off and 85% right in sign). Trends between faces are barely tested. No measured case had a halogen, a precursor or a large ligand, or was on Mo or a compound.", "That check is of clean faces. Among spectators only two values were checked, water's binding among O on Ru and CO's barrier to burning among O on Rh (with 0.44 of a layer, against the measured 0.5), and the mean absolute error was 0.18 eV (20% of the mean size) in rev-vdW-DF2, 0.33 (37%) in r²SCAN+rVV10, 0.18 (21%) in optB88-vdW and 0.27 (30%) in RPBE. These are too few for a pass.", "A lower arrangement may exist. A fragment that is no step's reactant has seldom had such a start.", "Of 161 random states and tops on covered faces, a search twice as long from another seed found one lower by over 0.1 eV for 29 (18%), by 1.12 eV at most, and only a higher one for 25. It found one for 1 of the 2 that had none.", "In 14 random cases with no spin in the narrower cells, VASP's r²SCAN+rVV10 gave the saddles' heights over their two ends within 0.008 eV of this program's on average (1.0% of their mean size), and 0.04 eV at worst."], "search": "The learned potential PET-MAD relaxed 72 starts, and then 32 changes to the lowest. Some were set aside, as it broke up (1 start). Another learned potential relaxed the lowest again. DFT relaxed 5 of the proposed structures.", "reaction": "CH4(g) + H2O(g) → CH3O* + 1.5 H2(g)", "its_energy_eV": {"covered": {"rev-vdW-DF2": -0.12, "r²SCAN+rVV10": -0.21, "optB88-vdW": -0.22, "RPBE": 0.88, "range": "1.10 eV, 308% of their mean size (0.10 eV without RPBE)", "signs": "differ, but only by RPBE's"}, "clean": {"rev-vdW-DF2": -0.54, "r²SCAN+rVV10": -0.57, "optB88-vdW": -0.63, "RPBE": 0.31}}, "rise_from_the_clean_face_eV": {"rev-vdW-DF2": 0.41, "r²SCAN+rVV10": 0.36, "optB88-vdW": 0.41, "RPBE": 0.58, "range": "0.22 eV, 50% of their mean size (0.05 eV without RPBE)", "signs": "agree"}, "in_rev-vdW-DF2": {"bonded": "O to 3 Mo", "bonded_on_the_clean_face": "O to 3 Mo", "bonds_to_the_slab_Å": {"O5–Mo(s)": [2.1, 2.17, 2.25]}, "own_bonds_Å": {"C1–H2": 1.1, "C1–H3": 1.1, "C1–H4": 1.1, "C1–O5": 1.44}, "bader_charge_e": -0.57, "bader_charges_e": {"C1": 0.45, "H2": 0.04, "H3": 0.04, "H4": 0.04, "O5": -1.13}, "work_function_eV": {"the_layer_alone": 4.61, "with_it": 4.22}, "wavenumbers_cm-1": "149 176 232 288 340 411 957 1129 1133 1407 1426 1431 2938 3021 3028", "to_the_nearest_spectators_Å": ["O5–Cl(l) 2.94", "C1–Cl(l) 3.26", "C1–Cl(l) 3.53"], "structure_Å": "C1 0.00 0.00 2.80; H2 -1.01 -0.35 3.04; H3 0.74 -0.70 3.20; H4 0.16 1.01 3.20; O5 0.14 0.04 1.36; Mo(s) 1.63 1.08 0.04; Mo(s) -0.21 -1.59 -0.04; Mo(s) -1.06 1.01 -0.07; Cl(l) 3.04 0.03 1.85; Cl(l) -2.40 1.99 1.85; Cl(l) -0.44 -3.37 1.87"}, "run_times": ["a search for a fragment's layers with the learned potential PET-MAD (80 atoms): 1,005 s on 16 vCPUs (AMD EPYC).", "anneals by molecular dynamics, and relaxations with a learned potential, and not DFT (70 atoms): 75 s on one shared H100.", "relaxations with a learned potential, and not DFT, 2 runs (70 to 75 atoms): 1 to 2 s each on one shared H100.", "rev-vdW-DF2 relaxation of a slab in our DFT code, 9 runs (70 to 75 atoms): 36 to 232 s each on 16 vCPUs (AMD EPYC, Intel Xeon).", "rev-vdW-DF2 single point on a slab in our DFT code, with a search for lower electronic states, 3 runs (70 to 75 atoms): 20 to 308 s each on 16 vCPUs (AMD EPYC).", "a search for a fragment's poses with the learned potential PET-MAD (69 atoms): 102 s on 16 vCPUs (AMD EPYC).", "a search for a fragment's poses among spectators with the learned potential PET-MAD (75 atoms): 185 s on 16 vCPUs (Intel Xeon).", "r²SCAN+rVV10 single point on a slab in our DFT code, with a search for lower electronic states, 2 runs (70 to 75 atoms): 107 to 155 s each on 16 vCPUs (AMD EPYC).", "optB88-vdW single point on a slab in our DFT code, with a search for lower electronic states, 2 runs (70 to 75 atoms): 40 to 50 s each on 16 vCPUs (AMD EPYC).", "RPBE single point on a slab in our DFT code, with a search for lower electronic states, 2 runs (70 to 75 atoms): 29 to 87 s each on 16 vCPUs (AMD EPYC).", "rev-vdW-DF2 force constants of an adsorbate by finite differences in our DFT code (75 atoms): 434 s on 16 vCPUs (AMD EPYC)."]}